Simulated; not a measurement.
{"material": "monolayer HfS₂ on TiC(100)", "family": "contacts to monolayer semiconductors", "design": {"channel": "HfS2", "contact": "TiC", "face": null}, "system": "monolayer HfS₂ on TiC(100)", "channel": "HfS₂", "contact": "TiC", "contact_structure": "rock salt", "contact_face": "(100)", "method": "One unstrained sheet on a slab of the contact, relaxed in r²SCAN+rVV10 by our DFT code, with 0.1 eV of Gaussian smearing, from a structure that the learned potential PET-MAD had chosen and relaxed. The free sheet's HSE06 band edges, with spin–orbit shifts from r²SCAN in VASP, are placed by the electrostatic potential at the sheet's innermost atoms. The values are the cells' weighted mean.", "check_against_measurements": {"summary": "Against published spectra of 18 monolayers on clean conductors (such as those of Bruix et al.), hole barriers were 0.20 eV off (root mean square, and 0.64 at worst), and the change from one channel to another 0.13 eV off, while three monolayer transistors' electron barriers (Xing et al. and Liu et al.) were 0.16 to 0.63 eV under the calculated ones. The change from one contact to another is much less sure: in those spectra it was 0.23 eV off, no better than predicting no change (0.20), and in devices, mostly of thicker flakes that were calculated as one sheet, it was 0.34 eV off against 0.42, a gain that rests on one laboratory's series, with only 5 of 14 large calculated changes measured at half their size or more. One more measured contact gave no result, as its relaxation didn't settle. A later comparison, with one spectrum each of MoSSe, WSSe, PtTe₂, phosphorene, arsenene and PbI₂ (such as that of Sakano et al.), was worse: their hole barriers were 0.38 eV off (0.73 for phosphorene), and a change of channel 0.41 eV, against 0.73 for predicting none. Beyond those, only the dichalcogenides of Mo and W, PtSe₂, InSe and GaSe were compared. The other properties, the metallic compounds and most of the other contacts weren't.", "properties": {"electron barrier": {"bar": "missed, with an error of 0.23 eV in a change of contact in spectra, against 0.20 for predicting no change, though it met the bar in devices and, over all the spectra, for a change of channel", "least_change_taken_as_resolved": "0.45 eV"}, "hole barrier": {"bar": "missed, with an error of 0.23 eV in a change of contact in spectra, against 0.20 for predicting no change, though it met the bar in devices and, over all the spectra, for a change of channel", "least_change_taken_as_resolved": "0.45 eV"}}, "failed": {"a barrier's change between two contacts, against spectra": "an error in a change of 0.23 eV, against a bar of 0.40 and 0.20 for predicting no change, though it beat that against devices"}}, "limits": "This is an ideal, clean and static contact to an undoped sheet, unlike a metal that is evaporated straight onto one. The free sheet's edges are moved rigidly, which leaves out the contact's screening of the gap and the mixing of their states. Barriers read from transistors can be far lower. Only pure Fe, Co and Ni have spin, and no charge density wave is looked for, though a contact's free top layer can relax into one. The sheet can shift one thin slab's work function by up to about 0.3 eV.", "definitions": "The electron barrier is the sheet's conduction edge less the Fermi level, and the hole barrier the Fermi level less its valence edge. The spacing is between the two facing planes of atoms. The work of separation parts the two without letting either relax.", "free_sheet": {"structure": "1T", "lattice_A": [3.633, 3.633], "ionisation_energy_eV": 6.946, "electron_affinity_eV": 4.893}, "values": {"electron_barrier_eV": 0.262, "hole_barrier_eV": 1.792, "work_function_of_slab_underside_eV": 4.658, "vacuum_level_change_on_adding_sheet_eV": 0.432, "rigid_work_of_separation_J_per_m2": 0.548, "spacing_between_outer_planes_A": 2.849}, "cells": [{"contact_thickness": "5 planes", "contact_strains": [0.0299, -0.009], "area_A2": 57.16, "weight": 0.5, "values": {"electron_barrier_eV": 0.264, "hole_barrier_eV": 1.79, "work_function_of_slab_underside_eV": 4.687, "vacuum_level_change_on_adding_sheet_eV": 0.406, "rigid_work_of_separation_J_per_m2": 0.546, "spacing_between_outer_planes_A": 2.85}, "largest_force_eV_per_A": 0.032, "structure_from_learned_potential": {"cell_A": [[0.0, 6.293, 0.0], [-9.083, -3.146, 0.0], [0.0, 0.0, 28.349]], "symbols": ["Hf", "S", "S", "Hf", "S", "S", "Hf", "S", "S", "Hf", "S", "S", "Hf", "S", "S", "Ti", "Ti", "Ti", "Ti", "Ti", "Ti", "C", "C", "C", "C", "C", "C", "Ti", "Ti", "Ti", "Ti", "Ti", "Ti", "C", "C", "C", "C", "C", "C", "Ti", "Ti", "Ti", "Ti", "Ti", "Ti", "C", "C", "C", "C", "C", "C", "Ti", "Ti", "Ti", "Ti", "Ti", "Ti", "C", "C", "C", "C", "C", "C", "Ti", "Ti", "Ti", "Ti", "Ti", "Ti", "C", "C", "C", "C", "C", "C"], "positions_A": [[-7.574, -1.042, 19.941], [-7.573, 1.066, 21.349], [-5.784, 0.003, 18.439], [-3.941, -1.041, 19.918], [-3.947, 1.058, 21.341], [-2.157, 0.01, 18.444], [-5.758, 2.102, 19.91], [-5.747, 4.194, 21.342], [-3.906, 3.155, 18.444], [-0.306, -1.045, 19.91], [-0.317, 1.048, 21.343], [1.509, 0.012, 18.465], [-2.124, 2.106, 19.921], [-2.117, 4.205, 21.341], [-0.28, 3.15, 18.439], [0.006, 0.001, 15.564], [-3.017, 0.0, 15.587], [-6.05, 0.0, 15.605], [-0.004, 3.146, 15.606], [-3.036, 3.147, 15.587], [-6.059, 3.148, 15.563], [-7.57, -1.563, 15.617], [-1.514, 1.58, 15.62], [-4.539, 1.568, 15.621], [-7.57, 1.566, 15.62], [-1.517, 4.714, 15.622], [-4.542, 4.726, 15.62], [-7.569, 1.573, 13.482], [-1.514, 4.72, 13.482], [-4.542, 4.72, 13.482], [-7.569, -1.573, 13.482], [-1.514, 1.573, 13.482], [-4.542, 1.573, 13.482], [-6.055, 3.146, 13.495], [0.0, 0.0, 13.495], [-3.028, 0.0, 13.495], [-6.055, 0.0, 13.495], [0.0, 3.146, 13.495], [-3.028, 3.146, 13.495], [-6.055, 0.0, 11.328], [0.0, 3.146, 11.328], [-3.028, 3.146, 11.328], [-6.055, 3.146, 11.328], [0.0, 0.0, 11.328], [-3.028, 0.0, 11.328], [-4.542, 1.573, 11.321], [-7.569, 1.573, 11.321], [-1.514, 4.72, 11.321], [-4.542, -1.573, 11.321], [-7.569, -1.573, 11.321], [-1.514, 1.573, 11.321], [-4.542, -1.573, 9.178], [-7.569, -1.573, 9.178], [-1.514, 1.573, 9.178], [-4.542, 1.573, 9.178], [-7.569, 1.573, 9.178], [-1.514, 4.72, 9.178], [-3.028, 0.0, 9.168], [-6.055, 0.0, 9.168], [0.0, 3.146, 9.168], [-3.028, 3.146, 9.168], [-6.055, 3.146, 9.168], [0.0, 6.293, 9.168], [-3.028, 3.146, 7.097], [-6.055, 3.146, 7.097], [0.0, 0.0, 7.097], [-3.028, 0.0, 7.097], [-6.055, 0.0, 7.097], [0.0, 3.146, 7.097], [-1.514, 4.72, 7.0], [-4.542, -1.573, 7.0], [-7.569, -1.573, 7.0], [-1.514, 1.573, 7.0], [-4.542, 1.573, 7.0], [-7.569, 1.573, 7.0]]}, "structure_after_dft": {"cell_A": [[0.0, 6.293, 0.0], [-9.083, -3.146, 0.0], [0.0, 0.0, 28.349]], "symbols": ["Hf", "S", "S", "Hf", "S", "S", "Hf", "S", "S", "Hf", "S", "S", "Hf", "S", "S", "Ti", "Ti", "Ti", "Ti", "Ti", "Ti", "C", "C", "C", "C", "C", "C", "Ti", "Ti", "Ti", "Ti", "Ti", "Ti", "C", "C", "C", "C", "C", "C", "Ti", "Ti", "Ti", "Ti", "Ti", "Ti", "C", "C", "C", "C", "C", "C", "Ti", "Ti", "Ti", "Ti", "Ti", "Ti", "C", "C", "C", "C", "C", "C", "Ti", "Ti", "Ti", "Ti", "Ti", "Ti", "C", "C", "C", "C", "C", "C"], "positions_A": [[-7.575, -1.034, 19.928], [-7.575, 1.072, 21.341], [-5.776, 0.018, 18.436], [-3.937, -1.033, 19.912], [-3.954, 1.071, 21.338], [-2.15, 0.021, 18.451], [-5.763, 2.112, 19.9], [-5.749, 4.215, 21.337], [-3.918, 3.166, 18.452], [-0.305, -1.035, 19.899], [-0.318, 1.068, 21.337], [1.507, 0.023, 18.463], [-2.13, 2.113, 19.913], [-2.113, 4.218, 21.337], [-0.291, 3.164, 18.436], [0.01, 0.0, 15.552], [-3.01, -0.0, 15.574], [-6.047, -0.001, 15.592], [-0.009, 3.146, 15.592], [-3.046, 3.146, 15.574], [-6.065, 3.147, 15.552], [-7.57, -1.571, 15.62], [-1.512, 1.573, 15.622], [-4.54, 1.57, 15.623], [-7.569, 1.569, 15.623], [-1.516, 4.717, 15.624], [-4.544, 4.719, 15.622], [-7.569, 1.573, 13.468], [-1.514, 4.72, 13.468], [-4.542, 4.72, 13.468], [-7.569, -1.573, 13.468], [-1.514, 1.573, 13.468], [-4.542, 1.573, 13.468], [-6.055, 3.146, 13.488], [0.0, 0.0, 13.488], [-3.028, 0.0, 13.488], [-6.055, 0.0, 13.488], [0.0, 3.146, 13.488], [-3.028, 3.146, 13.488], [-6.055, 0.0, 11.331], [0.0, 3.146, 11.331], [-3.028, 3.146, 11.331], [-6.055, 3.146, 11.331], [0.0, 0.0, 11.331], [-3.028, 0.0, 11.331], [-4.542, 1.573, 11.323], [-7.569, 1.573, 11.323], [-1.514, 4.72, 11.323], [-4.542, -1.573, 11.323], [-7.569, -1.573, 11.323], [-1.514, 1.573, 11.323], [-4.542, -1.573, 9.192], [-7.569, -1.573, 9.192], [-1.514, 1.573, 9.192], [-4.542, 1.573, 9.192], [-7.569, 1.573, 9.192], [-1.514, 4.72, 9.192], [-3.028, 0.0, 9.164], [-6.055, 0.0, 9.164], [0.0, 3.146, 9.164], [-3.028, 3.146, 9.164], [-6.055, 3.146, 9.164], [0.0, 6.293, 9.164], [-3.028, 3.146, 7.1], [-6.055, 3.146, 7.1], [0.0, 0.0, 7.1], [-3.028, 0.0, 7.1], [-6.055, 0.0, 7.1], [0.0, 3.146, 7.1], [-1.514, 4.72, 7.005], [-4.542, -1.573, 7.005], [-7.569, -1.573, 7.005], [-1.514, 1.573, 7.005], [-4.542, 1.573, 7.005], [-7.569, 1.573, 7.005]]}}, {"contact_thickness": "6 planes", "contact_strains": [0.0299, -0.009], "area_A2": 57.16, "weight": 0.5, "values": {"electron_barrier_eV": 0.26, "hole_barrier_eV": 1.794, "work_function_of_slab_underside_eV": 4.628, "vacuum_level_change_on_adding_sheet_eV": 0.459, "rigid_work_of_separation_J_per_m2": 0.55, "spacing_between_outer_planes_A": 2.847}, "largest_force_eV_per_A": 0.005, "structure_from_learned_potential": {"cell_A": [[0.0, 6.293, 0.0], [-9.083, -3.146, 0.0], [0.0, 0.0, 30.514]], "symbols": ["Hf", "S", "S", "Hf", "S", "S", "Hf", "S", "S", "Hf", "S", "S", "Hf", "S", "S", "Ti", "Ti", "Ti", "Ti", "Ti", "Ti", "C", "C", "C", "C", "C", "C", "Ti", "Ti", "Ti", "Ti", "Ti", "Ti", "C", "C", "C", "C", "C", "C", "Ti", "Ti", "Ti", "Ti", "Ti", "Ti", "C", "C", "C", "C", "C", "C", "Ti", "Ti", "Ti", "Ti", "Ti", "Ti", "C", "C", "C", "C", "C", "C", "Ti", "Ti", "Ti", "Ti", "Ti", "Ti", "C", "C", "C", "C", "C", "C", "Ti", "Ti", "Ti", "Ti", "Ti", "Ti", "C", "C", "C", "C", "C", "C"], "positions_A": [[-11.179, 2.106, 22.089], [-11.172, 4.206, 23.508], [-9.338, 3.149, 20.605], [-7.546, 2.105, 22.105], [-7.546, 4.212, 23.514], [-5.757, 3.151, 20.605], [-9.361, 5.248, 22.075], [-9.371, 7.34, 23.509], [-7.544, 6.305, 20.631], [-3.913, 2.106, 22.084], [-3.92, 4.203, 23.508], [-2.128, 3.157, 20.612], [-5.73, 5.248, 22.078], [-5.719, 7.342, 23.508], [-3.878, 6.301, 20.61], [-0.003, 0.0, 17.769], [-3.036, 0.001, 17.751], [-6.059, 0.002, 17.727], [0.005, 3.148, 17.727], [-3.017, 3.148, 17.749], [-6.05, 3.147, 17.768], [-7.569, -1.581, 17.784], [-1.516, 1.568, 17.786], [-4.542, 1.58, 17.784], [-7.569, 1.584, 17.782], [-1.514, 4.727, 17.784], [-4.54, 4.715, 17.785], [-7.569, 1.573, 15.643], [-1.514, 4.72, 15.643], [-4.542, 4.72, 15.643], [-7.569, -1.573, 15.643], [-1.514, 1.573, 15.643], [-4.542, 1.573, 15.643], [-6.055, 3.146, 15.659], [0.0, 0.0, 15.659], [-3.028, 0.0, 15.659], [-6.055, 0.0, 15.659], [0.0, 3.146, 15.659], [-3.028, 3.146, 15.659], [-6.055, 0.0, 13.492], [0.0, 3.146, 13.492], [-3.028, 3.146, 13.492], [-6.055, 3.146, 13.492], [0.0, 0.0, 13.492], [-3.028, 0.0, 13.492], [-4.542, 1.573, 13.489], [-7.569, 1.573, 13.489], [-1.514, 4.72, 13.489], [-4.542, -1.573, 13.489], [-7.569, -1.573, 13.489], [-1.514, 1.573, 13.489], [-4.542, -1.573, 11.327], [-7.569, -1.573, 11.327], [-1.514, 1.573, 11.327], [-4.542, 1.573, 11.327], [-7.569, 1.573, 11.327], [-1.514, 4.72, 11.327], [-3.028, 0.0, 11.323], [-6.055, 0.0, 11.323], [0.0, 3.146, 11.323], [-3.028, 3.146, 11.323], [-6.055, 3.146, 11.323], [0.0, 6.293, 11.323], [-3.028, 3.146, 9.181], [-6.055, 3.146, 9.181], [0.0, 0.0, 9.181], [-3.028, 0.0, 9.181], [-6.055, 0.0, 9.181], [0.0, 3.146, 9.181], [-1.514, 4.72, 9.166], [-4.542, -1.573, 9.166], [-7.569, -1.573, 9.166], [-1.514, 1.573, 9.166], [-4.542, 1.573, 9.166], [-7.569, 1.573, 9.166], [-1.514, 1.573, 7.096], [-4.542, 1.573, 7.096], [-7.569, 1.573, 7.096], [-1.514, 4.72, 7.096], [-4.542, -1.573, 7.096], [-7.569, -1.573, 7.096], [0.0, 3.146, 7.0], [-3.028, 3.146, 7.0], [-6.055, 3.146, 7.0], [0.0, 0.0, 7.0], [-3.028, 0.0, 7.0], [-6.055, 0.0, 7.0]]}, "structure_after_dft": {"cell_A": [[0.0, 6.293, 0.0], [-9.083, -3.146, 0.0], [0.0, 0.0, 30.514]], "symbols": ["Hf", "S", "S", "Hf", "S", "S", "Hf", "S", "S", "Hf", "S", "S", "Hf", "S", "S", "Ti", "Ti", "Ti", "Ti", "Ti", "Ti", "C", "C", "C", "C", "C", "C", "Ti", "Ti", "Ti", "Ti", "Ti", "Ti", "C", "C", "C", "C", "C", "C", "Ti", "Ti", "Ti", "Ti", "Ti", "Ti", "C", "C", "C", "C", "C", "C", "Ti", "Ti", "Ti", "Ti", "Ti", "Ti", "C", "C", "C", "C", "C", "C", "Ti", "Ti", "Ti", "Ti", "Ti", "Ti", "C", "C", "C", "C", "C", "C", "Ti", "Ti", "Ti", "Ti", "Ti", "Ti", "C", "C", "C", "C", "C", "C"], "positions_A": [[-11.183, 2.118, 22.07], [-11.168, 4.223, 23.493], [-9.347, 3.168, 20.591], [-7.547, 2.118, 22.085], [-7.547, 4.224, 23.495], [-5.75, 3.169, 20.591], [-9.361, 5.263, 22.053], [-9.372, 7.365, 23.493], [-7.546, 6.321, 20.619], [-3.91, 2.118, 22.067], [-3.926, 4.222, 23.493], [-2.122, 3.173, 20.607], [-5.733, 5.263, 22.054], [-5.72, 7.365, 23.493], [-3.888, 6.318, 20.606], [-0.007, -0.0, 17.747], [-3.044, 0.0, 17.728], [-6.064, 0.0, 17.705], [0.008, 3.146, 17.704], [-3.012, 3.146, 17.727], [-6.047, 3.146, 17.746], [-7.569, -1.577, 17.785], [-1.515, 1.571, 17.786], [-4.544, 1.572, 17.785], [-7.57, 1.575, 17.783], [-1.512, 4.719, 17.784], [-4.54, 4.717, 17.786], [-7.569, 1.573, 15.62], [-1.514, 4.72, 15.62], [-4.542, 4.72, 15.62], [-7.569, -1.573, 15.62], [-1.514, 1.573, 15.62], [-4.542, 1.573, 15.62], [-6.055, 3.146, 15.644], [0.0, 0.0, 15.644], [-3.028, 0.0, 15.644], [-6.055, 0.0, 15.644], [0.0, 3.146, 15.644], [-3.028, 3.146, 15.644], [-6.055, 0.0, 13.482], [0.0, 3.146, 13.482], [-3.028, 3.146, 13.482], [-6.055, 3.146, 13.482], [0.0, 0.0, 13.482], [-3.028, 0.0, 13.482], [-4.542, 1.573, 13.489], [-7.569, 1.573, 13.489], [-1.514, 4.72, 13.489], [-4.542, -1.573, 13.489], [-7.569, -1.573, 13.489], [-1.514, 1.573, 13.489], [-4.542, -1.573, 11.338], [-7.569, -1.573, 11.338], [-1.514, 1.573, 11.338], [-4.542, 1.573, 11.338], [-7.569, 1.573, 11.338], [-1.514, 4.72, 11.338], [-3.028, 0.0, 11.323], [-6.055, 0.0, 11.323], [0.0, 3.146, 11.323], [-3.028, 3.146, 11.323], [-6.055, 3.146, 11.323], [0.0, 6.293, 11.323], [-3.028, 3.146, 9.202], [-6.055, 3.146, 9.202], [0.0, 0.0, 9.202], [-3.028, 0.0, 9.202], [-6.055, 0.0, 9.202], [0.0, 3.146, 9.202], [-1.514, 4.72, 9.171], [-4.542, -1.573, 9.171], [-7.569, -1.573, 9.171], [-1.514, 1.573, 9.171], [-4.542, 1.573, 9.171], [-7.569, 1.573, 9.171], [-1.514, 1.573, 7.11], [-4.542, 1.573, 7.11], [-7.569, 1.573, 7.11], [-1.514, 4.72, 7.11], [-4.542, -1.573, 7.11], [-7.569, -1.573, 7.11], [0.0, 3.146, 7.007], [-3.028, 3.146, 7.007], [-6.055, 3.146, 7.007], [0.0, 0.0, 7.007], [-3.028, 0.0, 7.007], [-6.055, 0.0, 7.007]]}}], "notes_on_the_results": {"notes": ["in the slab's own method the sheet's conduction edge lies at +0.07 eV from the Fermi level, so with 0.1 eV of smearing electrons enter that band and hold the Fermi level there; the electron barrier uses HSE06's edge with its spin–orbit shift, which lies at +0.19 eV from that one"]}, "run_times": ["starting structure from the learned potential PET-MAD, 2 runs (75 to 87 atoms): 41 to 48 s each on 16 vCPUs (Intel Xeon).", "r²SCAN+rVV10 relaxation in our DFT code, 2 runs (75 to 87 atoms): 203 to 353 s each on 16 vCPUs (Intel Xeon).", "r²SCAN+rVV10 single point in our DFT code, 2 runs (75 to 87 atoms): 95 to 164 s each on 60 vCPUs (AMD EPYC, Intel Xeon).", "r²SCAN+rVV10 single points on the whole and its two parts in our DFT code, 2 runs (75 to 87 atoms): 156 to 202 s each on 16 vCPUs (AMD EPYC)."]}